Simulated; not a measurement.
{"formula": "CsReBr6", "space_group": "C2/c", "property": "band gap", "method": {"name": "HSE06, without phonons or spin–orbit coupling", "program": "dft", "known_error": "In our one test on a magnet of a 4d or 5d metal HSE06's gap was about 2 eV wider than the measured one, and in 44 magnetic insulators of 3d metals it missed by 0.7 eV on average."}, "notes": ["The least direct gap is taken within one spin.", "HSE06's band edges were sought on its k-mesh, at points where the ground state's bands lie at or near their edges, and where its own levels pointed to a narrower gap. So a place that symmetry doesn't fix is usually taken from those bands, and is only rough.", "HSE06 with spin–orbit coupling isn't set up here for magnets.", "Spin–orbit coupling, which is left out, may change this gap.", "Coordinates of k are in the reciprocal axes of the conventional cell.", "The remaining notes are on the crystal's structure and ground state.", "Without a U, r²SCAN+rVV10 can turn an insulating oxide or halide with moments into a metal.", "The magnetic orders were compared without spin–orbit coupling, which is strong on Re, and can change which is lowest.", "r²SCAN+rVV10 can give a metal moments that are too large, or that the real one lacks, and can choose the wrong order."], "values": {"band_gap_eV": 0.36, "gap_type": "indirect", "valence_top_at": "near k = (0.8, 0, −0.3)", "conduction_bottom_at": "Γ", "least_direct_gap_eV": 0.54, "least_direct_gap_at": "near k = (0.53, 0, −0.03)", "band_gap_with_spin_orbit_eV": null}, "structure": {"cell": {"a": 12.308, "b": 6.46, "c": 12.754, "beta": 101.59}, "sites": [["Cs", "4e", 0, 0.0976, 0.25], ["Re", "4c", 0.25, 0.25, 0], ["Br", "8f", 0.0745, 0.3966, 0.8966], ["Br", "8f", 0.1494, 0.0657, 0.5366], ["Br", "8f", 0.2122, 0.4173, 0.1648]], "relaxed_in": "r²SCAN+rVV10", "starting_structure": "a calculated one from the Alexandria database"}, "ground_state": {"method": "r²SCAN+rVV10", "program": "dft", "energy_above_hull_meV_per_atom": 12, "band_gap_eV": 0.0, "band_gap_with_spin_orbit_eV": 0.0, "magnetic_order": "ferromagnetic"}, "notes_on_the_results": {"notes": ["Both edges belong to the majority spin."]}, "run_times": {"this_property": ["HSE06 single point with band energies, 3 runs (16 atoms, 50 k-points, spin-polarised): from 85 s to 3.5 min (both of those: bands at 12 k-points) on 32 vCPUs, summing to 8.3 min.", "PBEsol+U single point, 6 runs (16 atoms, 9 k-points, spin-polarised): 11 to 15 s each on 4 vCPUs, summing to 81 s.", "PBEsol+U search for the lowest filling of the orbitals (16 atoms, 9 k-points, spin-polarised, light settings): 63 s on 4 vCPUs (AMD EPYC).", "Together these used 4.6 vCPU-hours."]}}